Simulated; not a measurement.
{"formula": "DyP5", "space_group": "P2_1/m", "property": "surface energy and band edges", "of": {"face": "(1 0 -1)", "termination": "2 P, with DyP2 at 1.83 Å beneath it as cut"}, "method": {"name": "r²SCAN on a slab, with HSE06 for the band edges that are marked so", "program": "our DFT code", "known_error": "In our tests on ten faces, ionisation energies were on average 0.4 eV off in HSE06 and 0.8 in r²SCAN, and up to 1.1 and 1.7 too low (MgO), and seven faces' affinities 0.3 and 0.4 eV off on average, and up to 0.9 and 1.2; the surface energy is untested."}, "notes": ["The band edges given are the crystal's own.", "Broken P–P bonds may be left dangling, and a face that rebonds can have a far lower energy and other band edges.", "The surface stress is rough: in our test on one face of a metal, it went from 0.8 to 1.9 N/m with the mesh and the thickness.", "The cut isn't flat, but goes round some atoms.", "The cut breaks 16.4 Dy–P (2.96 to 3.03 Å) and 3.3 P–P (2.21 Å) bonds per nm², for the two new faces together.", "The band edges leave out the 4f levels of Dy, which may really lie in the gap and set the ionisation energy or the affinity.", "The slab is bare and stoichiometric. A learned potential (PET-OMat) chose its cut and starting positions, from which r²SCAN relaxed it, with its middle held. A reconstruction may have been missed.", "The remaining notes are on the crystal's structure and ground state.", "Dy is calculated as trivalent, with its 4f electrons held in the core, so their moment and levels are left out. Its PAW file is pslibrary's, regenerated with an added f projector that was set by agreement with VASP."], "caution": "Some of these results are doubtful; see the notes after them.", "structure": {"cell": {"a": 4.958, "b": 9.404, "c": 5.356, "beta": 102.34}, "sites": [["Dy", "2e", 0.0034, 0.25, 0.3476], ["P", "2e", 0.2795, 0.25, 0.8942], ["P", "4f", 0.2875, 0.529, 0.4035], ["P", "4f", 0.3845, 0.5921, 0.045]], "relaxed_in": "r²SCAN", "starting_structure": "a calculated one from the Materials Project", "slab": {"atoms": 60, "thickness_A": 20.0, "surface_cell": {"a": 6.47, "b": 9.4, "gamma": 90.0}}}, "values": {"surface_energy_J_per_m2": 0.93, "ionisation_energy_eV": 5.61, "electron_affinity_eV": 5.32, "ionisation_energy_hse06_eV": 6.06, "electron_affinity_hse06_eV": 5.4, "work_function_eV": 4.99, "gap_at_face_eV": 0.0, "tensile_surface_stress_averaged_over_directions_N_per_m": 0.4, "outer_atoms_move_out_from_slab_middle_A": {"P": -0.44}}, "ground_state": {"method": "r²SCAN", "program": "our DFT code", "energy_above_hull_meV_per_atom": 0, "magnetic_order_without_4f_moments": "none"}, "notes_on_the_results": {"notes": ["Relaxing forms new P–P bonds of 2.21 Å in place of severed ones.", "It moves P atoms by up to 1.4 Å, so the values are of a face that has rearranged, and may no longer end as it was cut.", "The face has states of its own at the Fermi level. Moments or a larger reconstruction could open a gap and lower the energy.", "In the slab's middle the Fermi level lies 0.3 eV above the crystal's gap. In a thick crystal, charge would pass between the face and the inside and bend the bands, so the ionisation energy and the affinity may be too high by about as much.", "HSE06 was run on a mesh that is coarse for a slab with no gap, so its band edges are less sure.", "Another cut of this face gives 0.8 J/m².", "The remaining notes are on the crystal's structure and ground state.", "In r²SCAN, a gap as narrow as this crystal's is often half the real one, or less."]}, "run_times": {"this_property": ["The learned potential PET-OMat, first guess at the structure, which DFT may not use (12 atoms): 10 s on 4 vCPUs (AMD EPYC).", "The learned potential PET-OMat, screening and relaxations of candidate slabs, 4 runs (at most 128 atoms): from 1.9 min (1 face) to 6.2 min (14 faces) on 16 vCPUs (AMD EPYC), summing to 12 min.", "Our DFT code, r²SCAN relaxation in a fixed cell, 11 runs (cell with vacuum): from 22 s (36 atoms, 12 k-points, 5 steps) to 74 s (72 atoms, 15 k-points, 8 steps) on 16 vCPUs (AMD EPYC), summing to 8.8 min.", "Our DFT code, r²SCAN single point, 16 runs: from 11 s (24 atoms, 72 k-points) to 65 s (60 atoms, 54 k-points, cell with vacuum) on 16 vCPUs (AMD EPYC), summing to 7.3 min.", "Our DFT code, r²SCAN single point, 5 runs: from 13 s (12 atoms, 135 k-points) to 30 s (36 atoms, 6 k-points, cell with vacuum) on 4 vCPUs (AMD EPYC), summing to 1.7 min.", "Our DFT code, r²SCAN single point with band energies, 4 runs (cell with vacuum): from 43 s (60 atoms, 15 k-points, bands at 14 k-points) to 97 s (72 atoms, 18 k-points, bands at 22 k-points) on 16 vCPUs (AMD EPYC), summing to 4.4 min.", "Our DFT code, r²SCAN single point with band energies, 2 runs (12 atoms, bands at 1 k-point): 11 s (72 k-points) and 12 s (90 k-points) on 4 vCPUs (AMD EPYC).", "Our DFT code, HSE06 single point with band energies (12 atoms, 72 k-points, bands at 2 k-points): 2.3 min on 16 vCPUs (AMD EPYC).", "Our DFT code, HSE06 single point, 5 runs (cell with vacuum): from 5.0 min (24 atoms, 12 k-points) to 1.9 h (60 atoms, 4 k-points) on 16 vCPUs (AMD EPYC), summing to 3.0 h.", "Together these used 58 vCPU-hours.", "These runs were for 5 cuts of its faces together."]}}